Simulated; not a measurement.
{"formula": "TaCl4", "space_group": "C2/m", "property": "relaxed structure and ground state", "method": {"name": "vdW-DF2", "program": "VASP 6.6.1", "in_general": "The crystal is relaxed with density functional theory in VASP, a plane-wave PAW code, using vdW-DF2, a nonlocal van der Waals functional, with spin. DFT starts from a learned potential's guess (PET-MAD or PET-OMat) where that lies near the starting structure, and from the starting structure too where the guess goes far. A few collinear magnetic orders are tried wherever a moment survives, and the relaxation keeps the starting symmetry unless such an order lowers it. All this is at 0 K, for perfectly ordered crystals, without zero-point energy, spin–orbit coupling or a Hubbard U. VASP gives the energies, forces and stresses, and our own optimiser moves the atoms and the cell, with the stress corrected for the finite cutoff."}, "values": {"volume_Å3_per_atom": 26.39, "density_g_per_cm3": 4.06, "formation_energy_eV_per_atom": -1.579, "band_gap_eV": 1.12, "least_direct_gap_eV": 1.13, "magnetic_order": "none"}, "structure": {"cell": {"a": 12.116, "b": 6.987, "c": 8.33, "beta": 131.55}, "sites": [["Ta", "4g", 0, 0.2187, 0], ["Cl", "4i", 0.2157, 0, 0.1862], ["Cl", "4i", 0.313, 0, 0.8383], ["Cl", "8j", 0.0241, 0.2437, 0.3033]], "relaxed_in": "vdW-DF2", "starting_structure": "a measured one from the Crystallography Open Database", "before_relaxation": {"space_group": "C2/m", "cell": {"a": 11.898, "b": 6.775, "c": 8.145, "beta": 131.53}, "sites": [["Ta", "4g", 0, 0.2203, 0], ["Cl", "4i", 0.2129, 0, 0.1855], ["Cl", "4i", 0.3129, 0, 0.8363], ["Cl", "8j", 0.023, 0.2438, 0.3017]]}}, "measured": ["Measured at an unlisted temperature: a = 11.898 Å, b = 6.775 Å, c = 8.145 Å and β = 131.53° (Zeitschrift für Kristallographie 211, 818, 1996; COD 8103875). The relaxed volume is 7.4% larger. In the measured cell, the relaxed fractional coordinates put every atom within 0.03 Å of its measured place."], "notes_on_the_results": {"notes": ["Relaxed TaCl₄: space group C2/m, 10 atoms in the primitive cell, 26.39 Å³ per atom, 4.06 g/cm³", "Neighbours: Ta has 6 Cl (2 at 2.35, 2 at 2.49 and 2 at 2.60 Å) and 1 Ta at 3.06 Å [TaCl₆ octahedron, uneven bonds, angles 82 to 104°]. Cl1 has 2 Ta at 2.49 Å (76° apart). Cl2 has 2 Ta at 2.60 Å (98° apart). Cl3 has 1 Ta at 2.35 Å.", "The strongest bonds, judged by their lengths, form chains, and the shortest contact between those is Cl–Cl at 3.64 Å.", "Formation energy: −1.579 eV per atom, from bcc Ta (space group Im-3m) and Cl₂ molecules.", "Magnetism: no moments. No lower state came from starting with parallel or opposed spins.", "Band gap (vdW-DF2): 1.12 eV, indirect, from a point near k = (0.39, 0.06, −0.67) to Γ. The least direct gap is 1.13 eV, at Γ. Here k is in the reciprocal axes of the conventional cell."]}, "run_times": {"this_calculation": ["VASP, vdW-DF2 single point, 3 runs (10 atoms, 24 k-points, light settings): from 36 s to 72 s (spin-polarised) on 16 vCPUs, summing to 2.9 min.", "The learned potential PET-OMat, finite-difference Hessian to precondition DFT's relaxation, 2 runs (10 atoms): 9 s each on 4 vCPUs (Intel Xeon).", "VASP, vdW-DF2 relaxation, 2 runs (10 atoms): 4.0 min (100 k-points, 3 steps) and 4.8 min (24 k-points, 7 steps) on 16 vCPUs (AMD EPYC).", "VASP, vdW-DF2 single point with band energies (10 atoms, 45 k-points, bands at 86 k-points): 2.6 min on 16 vCPUs (AMD EPYC).", "Together these used 3.8 vCPU-hours."]}}